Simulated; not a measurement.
{"formula": "NaPrTe2", "space_group": "Fd-3m", "property": "surface energy and band edges", "of": {"face": "(2 1 1)", "terminations": ["half a plane of NaPrTe2, with NaPrTe2 at 1.30 Å beneath it as cut", "half a plane of NaPrTe2, with NaPrTe2 at 1.31 Å beneath it as cut"]}, "method": {"name": "r²SCAN+rVV10 on a slab, with HSE06 for the band edges that are marked so", "program": "our DFT code", "known_error": "In our tests on ten faces, ionisation energies were on average 0.4 eV off in HSE06 and 0.8 in r²SCAN, and up to 1.1 and 1.7 too low (MgO), and seven faces' affinities 0.3 and 0.4 eV off on average, and up to 0.9 and 1.2; the surface energy is untested."}, "notes": ["The band edges are the crystal's own, and leave out the face's states in the gap, which either side may hold.", "The cut leaves half of one plane on each side, and a face that ends in a whole plane can have very different values.", "The cut breaks 9.9 Na–Te (3.24 Å) and 5.9 Pr–Te (3.20 Å) bonds per nm², for the two new faces together.", "The slab's two sides differ, so its energy and stress are their means, and any pair of numbers is in the order of the terminations.", "The band edges leave out the 4f levels of Pr, which may really lie in the gap and set the ionisation energy or the affinity.", "The slab is bare and stoichiometric. A learned potential (PET-OMat) chose its cut and starting positions, from which r²SCAN+rVV10 relaxed it, with its middle held. A reconstruction may have been missed.", "The remaining notes are on the crystal's structure and ground state.", "Pr is calculated as trivalent, with its 4f electrons held in the core, so their moment and levels are left out. Its PAW file is pslibrary's, regenerated with an added f projector that was set by agreement with VASP.", "The gap in r²SCAN+rVV10 is typically 20 to 30% too narrow, by our tests.", "With spin–orbit coupling a gap in r²SCAN+rVV10 is usually too narrow, so it needn't be nearer the real one than the gap without.", "The ground state's values with spin–orbit coupling are our DFT code's without it, plus the changes that VASP finds in r²SCAN, since our DFT code can't add it with our PAW files that hold 4f electrons in the core."], "caution": "Some of these results are doubtful; see the notes after them.", "structure": {"origin_choice": 2, "cell": {"a": 12.869}, "sites": [["Na", "16c", 0, 0, 0], ["Pr", "16d", 0.5, 0.5, 0.5], ["Te", "32e", 0.2516, 0.2516, 0.2516]], "relaxed_in": "r²SCAN+rVV10", "starting_structure": "a measured one from the Crystallography Open Database", "slab": {"atoms": 96, "thickness_A": 15.8, "surface_cell": {"a": 9.1, "b": 22.29, "gamma": 90.0}}}, "values": {"mean_surface_energy_J_per_m2": 0.73, "ionisation_energy_eV": [4.95, 4.66], "electron_affinity_eV": [3.66, 3.38], "ionisation_energy_hse06_eV": [5.12, 4.86], "electron_affinity_hse06_eV": [3.5, 3.24], "filled_surface_states_above_valence_top_eV": 0.92, "mean_tensile_surface_stress_averaged_over_directions_N_per_m": 0.0, "outer_atoms_move_out_from_slab_middle_A": [{"Pr": -0.41, "Te": {"least": -0.01, "greatest": 0.77}, "Na": -0.35}, {"Te": {"least": -0.09, "greatest": 0.05}, "Na": -0.49, "Pr": -0.25}]}, "ground_state": {"method": "r²SCAN+rVV10", "program": "our DFT code", "energy_above_hull_meV_per_atom": 0, "magnetic_order_without_4f_moments": "none"}, "notes_on_the_results": {"notes": ["Relaxing forms new Pr–Te bonds of 3.19 Å in place of severed ones.", "It moves Te atoms by up to 2.6 Å, so the values are of a face that has rearranged, and may no longer end as it was cut.", "The slab has a gap of at most 0.4 eV, because its faces have states of their own or charge passes between them. Moments or a larger reconstruction could widen the gap and lower the energy.", "HSE06 was run on a mesh that is coarse for a slab with no gap, so its band edges are less sure.", "The values leave out spin–orbit coupling, which takes the crystal's gap from 1.29 to 1.00 eV, and can move both band edges.", "Another cut of this face, which the learned potential puts about as low or lower, wasn't calculated to the end or failed a check.", "The remaining notes are on the crystal's structure and ground state.", "The ground state's band edges weren't searched for again with spin–orbit coupling, so its gap with that may be too wide."]}, "run_times": {"this_property": ["The learned potential PET-OMat, first guess at the structure, which DFT may not use (16 atoms): 7 s on 4 vCPUs (Intel Xeon).", "The learned potential PET-OMat, screening and relaxations of candidate slabs, 4 runs (at most 128 atoms): from 56 s to 3.9 min (both of those: 1 face) on 16 vCPUs (AMD EPYC), summing to 8.2 min.", "Our DFT code, r²SCAN+rVV10 relaxation in a fixed cell, 8 runs (cell with vacuum): from 20 s (32 atoms, 4 k-points, 4 steps) to 3.9 min (96 atoms, 4 k-points, 5 steps) on 16 vCPUs, summing to 15 min.", "Our DFT code, r²SCAN+rVV10 single point, 23 runs: from 8 s (32 atoms, 9 k-points, cell with vacuum) to 12 min (96 atoms, 18 k-points, cell with vacuum) on 16 vCPUs, summing to 61 min.", "Our DFT code, r²SCAN+rVV10 single point, 4 runs: from 21 s (16 atoms, 36 k-points) to 33 s (16 atoms, 42 k-points) on 4 vCPUs (AMD EPYC), summing to 1.8 min.", "Our DFT code, r²SCAN+rVV10 single point with band energies, 4 runs (cell with vacuum): from 32 s (48 atoms, 9 k-points, bands at 8 k-points) to 6.3 min (96 atoms, 8 k-points, bands at 9 k-points) on 16 vCPUs (AMD EPYC), summing to 14 min.", "Our DFT code, r²SCAN+rVV10 single point with band energies, 2 runs (16 atoms, bands at 1 k-point): 11 s (16 k-points) and 12 s (3×3×3 k-mesh) on 4 vCPUs (AMD EPYC).", "Our DFT code, HSE06 single point, 2 runs: 49 s (16 atoms, 3×3×3 k-mesh) and 13 min (32 atoms, 4 k-points, cell with vacuum) on 16 vCPUs (AMD EPYC).", "Our DFT code, HSE06 single point, 3 runs (64 atoms, cell with vacuum): from 7.5 min (1 k-point) to 56 min (2 k-points) on 32 vCPUs, summing to 72 min.", "Together these used 68 vCPU-hours.", "These runs were for 7 cuts of its faces together."]}}